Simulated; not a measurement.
{"formula": "Ti11Fe4Zn9", "space_group": "Cmmm", "property": "magnetic ground state among collinear orders", "method": {"name": "r²SCAN", "program": "dft", "known_error": "On metals of V to Ni other than oxides and halides in our tests, it told rightly whether a magnet has a net moment or is an antiferromagnet in 82 of 96, made strong magnets' net moments 14% too large on average, and gave moments to 13 of 22 that have no magnetic order. Its competing phases and elements may have used any of our builds. Put on one zero, their energies agreed within 0.13 meV per atom in nine of ten, but about one magnetic run in fifty ended in another state."}, "notes": ["The moments are spins alone, and a site's is that within a sphere whose radius is about 0.4 of its atom's shortest bond.", "A label such as Ti1 counts that element's sites, in the structure's order.", "Moments that are too large can reverse the polarisation's sign, as they do in iron.", "r²SCAN puts the magnetic metals Cr, Fe and Co too low in energy beside many of their compounds, so one that has been made can seem unstable, most of all where that element is among its competing phases.", "In our tests r²SCAN made most magnetic metals' net moments too large, a few by over half. A weak moment can be several times too large, and even a large one may not be real."], "caution": "Some of these results are doubtful; see the notes after them.", "structure": {"cell": {"a": 12.562, "b": 18.874, "c": 2.983}, "sites": [["Ti", "2a", 0, 0, 0], ["Ti", "4g", 0.3062, 0, 0], ["Ti", "4i", 0, 0.1558, 0], ["Ti", "4i", 0, 0.3694, 0], ["Ti", "8p", 0.2419, 0.1698, 0], ["Fe", "8q", 0.151, 0.3979, 0.5], ["Zn", "2c", 0.5, 0, 0.5], ["Zn", "8q", 0.1045, 0.2618, 0.5], ["Zn", "8q", 0.1466, 0.0695, 0.5]], "relaxed_in": "r²SCAN", "starting_structure": "a calculated one from the Alexandria database"}, "values": {"magnetic_order": "ferromagnetic", "kind_of_order_is_decided_in_this_method": true, "net_moment_μB_per_formula_unit": 4.41, "magnetisation_T": 0.15, "site_moments_μB": {"Ti1": 0.64, "Ti2": -0.41, "Ti3": 1.03, "Ti4": -0.42, "Ti5": -0.34, "Fe": 1.33}, "spin_polarisation_at_fermi_level_percent": -11, "list_of_orders": [{"order": "parallel spins", "energy_meV_per_magnetic_atom": 0}, {"order": "spins opposed in none of the Ti1–Ti3 pairs at 2.94 Å, all of the Fe–Ti3 pairs at 4.74 Å, all of the Fe–Ti1 pairs at 5.02 Å and all of the Fe–Ti3 pairs at 5.17 Å", "energy_meV_per_magnetic_atom": 5.0}, {"order": "spins opposed in none of the Ti1–Ti3 pairs at 2.94 Å, none of the Fe–Ti3 pairs at 4.74 Å, none of the Fe–Ti1 pairs at 5.02 Å and all of the Fe–Ti3 pairs at 5.17 Å", "energy_meV_per_magnetic_atom": 11.7}, {"order": "spins opposed in all of the Ti1–Ti3 pairs at 2.94 Å, all of the Fe–Ti3 pairs at 4.74 Å, none of the Fe–Ti1 pairs at 5.02 Å and none of the Fe–Ti3 pairs at 5.17 Å (0.4 to 0.9 μB on Ti)", "energy_meV_per_magnetic_atom": 16.4}]}, "ground_state": {"method": "r²SCAN", "program": "dft", "energy_above_hull_meV_per_atom": 48}, "notes_on_the_results": {"notes": ["By their coarse meshes of k-points, the list's energies can be several meV off.", "The polarisation is averaged over about 0.1 eV, and is negative since it favours the minority spin.", "The opposed moments on Ti are too small to count in the order's name, and over 0.5 μB they would make it ferrimagnetic.", "This is the lowest state found from 53 collinear starts. The list's distances and energies, per magnetic atom, are from rougher runs with fewer k-points, on the structure relaxed from parallel spins. With the two compared states relaxed and with the full k-points, the best other state lies 4.5 meV per magnetic atom higher. The list leaves out further states, from +11.7 up. The atoms that count as magnetic here are 2/11 of the Ti and all of the Fe."]}}